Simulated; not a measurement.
{"conductor": "IrAl (CsCl type)", "boundary": "Σ33 (225)[1-10] symmetric tilt boundary", "disorientation_deg": 59.0, "series": ["The resistance of grain boundaries in IrAl (CsCl type): symmetric tilt about [1-10]", "The resistance of the Σ33 (225)[1-10] symmetric tilt boundary in cubic conductors"], "method": "Landauer transmission at zero bias between two semi-infinite perfect crystals, from plane-wave PAW DFT in our DFT code, in r²SCAN, PBEsol, LAK (the meta-GGA of Lebeda, Aschebrock and Kümmel) and PBEsol+SOC (with spin–orbit coupling), all on one structure. The junction's potential comes from a slab of 208 atoms, with about 15 Å or more of each crystal, k-points that span 57 Å or more, Fermi–Dirac occupations at 300 K and no search for lower electronic states. Each crystal's potential comes from a bulk run of its own. The plane waves fade out smoothly around 570 eV in r²SCAN, 330 eV in PBEsol, 570 eV in LAK and 330 eV in PBEsol+SOC. The conductance per area, G, is averaged over the electrons' energies at 300 K, with the atoms at rest, and is summed over 1,051 inequivalent k-points in r²SCAN, which the program refined. With G₁ and G₂ the perfect crystals' ballistic conductances, the specific resistance is 1/G − (1/G₁ + 1/G₂)/2, a formula that takes the arriving electrons' directions to be randomised. 1 fΩ m² is 10⁻¹⁵ Ω m². In r²SCAN, PBEsol, LAK and PBEsol+SOC we left out the program's second self-consistent run, at 300 K and on refined k-points.", "structure_found_by": "The clean boundary is flat, ordered and at 0 K. 1,551 trials on interatomic potentials, ranked by the learned potential PET-MAD, proposed its forms, at the crystal's own composition. r²SCAN relaxed the best in a periodic bicrystal, whose boundaries are about 12 Å apart, and this is the lowest that ended soundly, or the simplest that ties with it. It was then set between two perfect crystals at r²SCAN's lattice, which were held at the offset of that bicrystal's grains, and r²SCAN relaxed the 24 Å between them again, in a slab with about 7 Å or more of each.", "tests": "On 15 ordered grain boundaries in 11 conductors, 25 Å of each crystal in the slab changed the resistance by at most 0.5%. Relaxing a region about 10 Å thicker around each of those boundaries changed its resistance by at most 2%. As a second code, SIESTA with TBtrans repeated 200 of our smaller ordered boundaries in PBEsol, on the same structures and by the same formula. Of those, 95 had a guest, and 183 were drawn at random. It gave no result on 2 more. Our DFT code's whole resistance differed from SIESTA's by a median 1.3%, and by at most 20%.", "lab_check": "We found no usable measurement of the resistance of a boundary or fault in such a compound. On elemental metals' clean boundaries this method missed its lab check, as in earlier studies, since real polycrystals resisted up to several times as much.", "doubts": ["Some of these results are doubtful; see the notes after them."], "results": {"r²SCAN": {"specific_resistance_fOhm_m2": 10.2, "conductance_per_fOhm_m2": 0.07437, "perfect_crystal's_ballistic_conductance_per_fOhm_m2": 0.312, "percent_of_channels_reflected": 76.1, "program's_estimate_of_the_k_sum's_error_in_the_conductance_percent": 0.8}, "PBEsol": {"specific_resistance_fOhm_m2": 8.66, "conductance_per_fOhm_m2": 0.08547, "perfect_crystal's_ballistic_conductance_per_fOhm_m2": 0.329, "percent_of_channels_reflected": 74.0, "program's_estimate_of_the_k_sum's_error_in_the_conductance_percent": 0.7}, "LAK": {"specific_resistance_fOhm_m2": 13.2, "conductance_per_fOhm_m2": 0.05963, "perfect_crystal's_ballistic_conductance_per_fOhm_m2": 0.283, "percent_of_channels_reflected": 78.9, "program's_estimate_of_the_k_sum's_error_in_the_conductance_percent": 0.8}, "PBEsol+SOC": {"specific_resistance_fOhm_m2": 10.0, "conductance_per_fOhm_m2": 0.07533, "perfect_crystal's_ballistic_conductance_per_fOhm_m2": 0.309, "percent_of_channels_reflected": 75.6, "program's_estimate_of_the_k_sum's_error_in_the_conductance_percent": 0.8}}, "range_across_methods_as_percent_of_their_mean": 43.4, "resistivity_that_one_such_boundary_across_a_line_every_10_nm_would_add_uOhm_cm": {"r²SCAN": 102, "PBEsol": 86.6, "LAK": 132, "PBEsol+SOC": 100}, "copper_calculated_likewise": {"boundary": "Σ5 (210)[001] symmetric tilt boundary", "specific_resistance_fOhm_m2": {"r²SCAN": 0.142, "PBEsol": 0.14, "LAK": 0.146}, "this_boundary's_over_that": {"r²SCAN": 72, "PBEsol": 62, "LAK": 90}}, "the_boundary": {"about": "In r²SCAN, for the clean boundary in the periodic bicrystal. A bond joins unlike atoms within 3.24 Å. An atom is disturbed if its neighbours lie, as a root mean square, over a tenth of the shortest bond from their places in either grain.", "lattice_constants_A": [2.994, 2.994, 2.994], "energy_J_m2": 1.377, "excess_volume_A3_per_A2": 0.44, "repeat's_area_A2": 51.5, "the_boundary's_plane_is": "no mirror or glide plane", "disturbed_atoms_per_nm2": 33.0, "net_bonds_missing_per_nm2": 13.6, "shortest_distances_A": {"bicrystal": {"Al–Al": 2.66, "Al–Ir": 2.4, "Ir–Ir": 2.58}, "bulk": {"Al–Al": 2.99, "Al–Ir": 2.59, "Ir–Ir": 2.99}}}, "its_electrons": {"method": "r²SCAN", "percent_reflected_at_0.15_eV_below_the_Fermi_level_at_it_and_0.15_eV_above": [69, 78, 76], "least_and_most_Bader_charge_e": {"between_the_crystals": {"Al": [2.07, 2.33], "Ir": [-2.77, -1.95]}, "in_the_lower_crystal": {"Ir": -2.33, "Al": 2.33}}}, "structure": {"repeat_in_the_plane_A": [[4.2336, 0.0, 0.0], [2.1168, 12.1601, 0.0]], "lower_crystal": {"fills_the_heights_below_A": 0.316, "vectors_A": [[4.2336, 0.0, 0.0], [2.1168, 12.1601, 0.0], [0.0, -5.1588, 0.5211]], "atoms_A": [["Ir", 4.234, 1.467, 3.833], ["Al", 4.234, 2.572, 6.178]]}, "atoms_between_A": [["Al", 4.234, 10.67, 0.427], ["Ir", 4.234, 8.082, 0.718], ["Al", 4.234, 5.506, 0.958], ["Ir", 4.234, 2.933, 1.233], ["Al", 4.234, 0.354, 1.481], ["Ir", 2.117, 9.929, 1.741], ["Al", 2.117, 7.338, 2.001], ["Ir", 2.117, 4.758, 2.276], ["Al", 2.117, 2.188, 2.539], ["Ir", 4.234, 11.775, 2.771], ["Al", 4.234, 9.184, 3.035], ["Ir", 4.234, 6.588, 3.307], ["Al", 4.234, 4.015, 3.589], ["Ir", 4.234, 1.454, 3.832], ["Al", 2.117, 11.036, 4.078], ["Ir", 2.117, 8.433, 4.325], ["Al", 2.117, 5.839, 4.62], ["Ir", 2.117, 3.277, 4.898], ["Al", 2.117, 0.716, 5.147], ["Ir", 4.234, 10.298, 5.333], ["Al", 4.234, 7.68, 5.628], ["Ir", 4.234, 5.097, 5.925], ["Al", 4.234, 2.547, 6.24], ["Ir", 0.0, -0.021, 6.408], ["Al", 2.117, 9.537, 6.644], ["Ir", 2.117, 6.927, 6.92], ["Al", 2.117, 4.362, 7.326], ["Ir", 2.117, 1.797, 7.509], ["Al", 4.234, 11.393, 7.716], ["Ir", 4.234, 8.803, 7.865], ["Al", 4.234, 6.143, 8.258], ["Ir", 4.234, 3.605, 8.6], ["Al", 4.234, 1.072, 8.848], ["Ir", 2.117, 10.642, 8.922], ["Al", 2.117, 7.973, 9.221], ["Ir", 2.117, 5.437, 9.616], ["Al", 2.117, 2.936, 10.02], ["Ir", 2.117, 0.317, 10.089], ["Al", 4.234, 9.88, 10.227], ["Ir", 4.234, 7.286, 10.414], ["Al", 4.234, 4.846, 11.165], ["Ir", 4.234, 2.119, 11.21], ["Al", 2.117, 11.672, 11.31], ["Ir", 2.117, 9.118, 11.354], ["Ir", 2.117, 3.979, 12.425], ["Al", 4.234, 8.277, 12.599], ["Al", 2.117, 1.325, 12.622], ["Ir", 4.234, 10.857, 12.656], ["Al", 2.117, 6.418, 13.276], ["Ir", 2.117, 9.043, 13.923], ["Al", 2.117, 11.66, 13.964], ["Ir", 4.234, 2.153, 14.048], ["Al", 4.234, 4.701, 14.103], ["Ir", 4.234, 7.18, 14.776], ["Al", 4.234, 9.854, 15.044], ["Ir", 2.117, 0.326, 15.174], ["Al", 2.117, 2.949, 15.219], ["Ir", 2.117, 5.423, 15.725], ["Al", 2.117, 7.969, 16.103], ["Ir", 2.117, 10.631, 16.345], ["Al", 4.234, 1.084, 16.426], ["Ir", 4.234, 3.622, 16.685], ["Al", 4.234, 6.167, 17.049], ["Ir", 4.234, 8.791, 17.394], ["Al", 4.234, 11.401, 17.553], ["Ir", 2.117, 1.808, 17.765], ["Al", 2.117, 4.367, 18.011], ["Ir", 2.117, 6.96, 18.417], ["Al", 2.117, 9.546, 18.648], ["Ir", 0.0, -0.015, 18.863], ["Al", 4.234, 2.554, 19.047], ["Ir", 4.234, 5.108, 19.375], ["Al", 4.234, 7.701, 19.679], ["Ir", 4.234, 10.308, 19.941], ["Al", 2.117, 0.727, 20.131], ["Ir", 2.117, 3.287, 20.401], ["Al", 2.117, 5.856, 20.691], ["Ir", 2.117, 8.461, 20.991], ["Al", 2.117, 11.05, 21.21], ["Ir", 4.234, 1.461, 21.449], ["Al", 4.234, 4.025, 21.711], ["Ir", 4.234, 6.601, 21.995], ["Al", 4.234, 9.202, 22.263], ["Ir", 4.234, 11.791, 22.515], ["Al", 2.117, 2.198, 22.756], ["Ir", 2.117, 4.772, 23.028], ["Al", 2.117, 7.356, 23.301], ["Ir", 2.117, 9.951, 23.562], ["Al", 4.234, 0.369, 23.813], ["Ir", 4.234, 2.939, 24.057], ["Al", 4.234, 5.516, 24.344], ["Ir", 4.234, 8.097, 24.582]], "upper_crystal": {"fills_the_heights_above_A": 24.725, "vectors_A": [[-4.2336, 0.0, 0.0], [-2.1168, -12.1601, 0.0], [0.0, 5.1588, 0.5211]], "atoms_A": [["Ir", 2.117, 10.693, 16.257], ["Al", 2.117, 9.588, 18.602]]}}, "notes_on_the_results": {"doubts": ["In PBEsol and LAK: a crystal's potential in the slab strays from its bulk's by over 0.15 eV somewhere, so the slab may be too short.", "In the transmission's longer slab r²SCAN leaves a force of 0.27 eV/Å on a relaxed atom."]}, "run_times": ["r²SCAN relaxation between two leads, in our DFT code (146 atoms): 16 s on one H200.", "r²SCAN transmission in our DFT code (208 atoms): 6,434 s on 32 vCPUs (AMD EPYC).", "PBEsol transmission in our DFT code (208 atoms): 302 s on one H100.", "LAK transmission in our DFT code (208 atoms): 5,792 s on 32 vCPUs (AMD EPYC).", "PBEsol+SOC transmission in our DFT code (208 atoms): 1,338 s on one H100."]}